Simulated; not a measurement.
{"formula": "MnPd5Pt2", "space_group": "Pbam", "property": "Bader charges", "method": {"name": "r²SCAN, with Bader's analysis of the density", "program": "our DFT code", "known_error": "In our tests on over 100 crystals, our DFT code's and VASP's mean charges of an element differed by 0.01 e in the median, and by about 0.3 e at most, in perchlorates, where our DFT code's match a calculation with all the electrons."}, "notes": ["Sites are numbered by element in the order of the structure's list, and are given only where an element's atoms differ by 0.05 e or more.", "A Bader charge is not an oxidation state: in a salt it's usually smaller, and in an alloy it also counts how the atoms share the space.", "Our own script averages the atoms' charges, and gives any maximum of the density on a bond between two like atoms of a non-metal or metalloid to those atoms.", "Electrons between the atoms, as in an electride, count as an atom's unless the density has a maximum there.", "The values leave out spin–orbit coupling.", "The remaining notes are on the crystal's structure and ground state.", "r²SCAN can give a metal moments that are too large, or that the real one lacks, and can choose the wrong order."], "structure": {"cell": {"a": 5.506, "b": 11.045, "c": 3.929}, "sites": [["Mn", "2a", 0, 0, 0], ["Pd", "2c", 0, 0.5, 0], ["Pd", "4g", 0.0082, 0.2465, 0], ["Pd", "4h", 0.244, 0.8762, 0.5], ["Pt", "4h", 0.2538, 0.124, 0.5]], "relaxed_in": "r²SCAN", "starting_structure": "a calculated one from the Alexandria database"}, "values": {"mean_charges_e": {"Mn": 1.04, "Pd": -0.05, "Pt": -0.41}, "charges_of_unlike_sites_e": {"Pd1": -0.06, "Pd2": -0.01, "Pd3": -0.07}, "mean_basin_volumes_Å3": {"Mn": 10.2, "Pd": 14.8, "Pt": 17.5}}, "ground_state": {"method": "r²SCAN", "program": "our DFT code", "energy_above_hull_meV_per_atom": 11, "magnetic_order": "antiferromagnetic"}, "run_times": {"this_property": ["Our DFT code, r²SCAN single point with Bader charges (32 atoms, 216 k-points, spin-polarised): 10 min on 16 vCPUs (Intel Xeon)."]}}